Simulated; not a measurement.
{"formula": "Ca3PtO6", "space_group": "R-3", "property": "band gap", "method": {"name": "HSE06, without phonons or spin–orbit coupling", "program": "The DFT code, with its own PAW data", "known_error": "In our one test on a magnet of a 4d or 5d metal HSE06's gap was about 2 eV wider than the measured one, and in 44 magnetic insulators of 3d metals it missed by 0.7 eV on average."}, "notes": ["HSE06 with spin–orbit coupling isn't set up here for magnets.", "Spin–orbit coupling, which is left out, may change this gap.", "The remaining notes are on the crystal's structure and ground state.", "Without a U, r²SCAN can turn an insulating oxide or halide with moments into a metal.", "The magnetic orders were compared without spin–orbit coupling, which is strong on Pt, and can change which is lowest.", "r²SCAN can give a metal moments that are too large, or that the real one lacks, and can choose the wrong order."], "caution": "Some of these results are doubtful; see the notes after them.", "values": {"band_gap_eV": 0.65, "gap_type": null, "least_direct_gap_eV": null, "band_gap_with_spin_orbit_eV": null, "sizes_of_the_largest_moments_within_atomic_spheres_μB": {"Pt": 0.81, "O": 0.18}}, "structure": {"cell": {"a": 9.389, "c": 10.899}, "sites": [["Ca", "18f", 0.0419, 0.2692, 0.2023], ["Pt", "3a", 0, 0, 0], ["Pt", "3b", 0, 0, 0.5], ["O", "18f", 0.0268, 0.1872, 0.4028], ["O", "18f", 0.0273, 0.1806, 0.8945]], "relaxed_in": "r²SCAN", "starting_structure": "a calculated one from the Open Quantum Materials Database"}, "ground_state": {"method": "r²SCAN", "program": "dft", "energy_above_hull_meV_per_atom": 63, "band_gap_eV": 0.0, "band_gap_with_spin_orbit_eV": 0.0, "magnetic_order": "ferromagnetic"}, "notes_on_the_results": {"notes": ["By itself the majority spin has a gap of 4.61 eV, and the minority spin one of 0.65.", "The band edges were sought over the whole zone, but the least direct gap wasn't.", "HSE06's state is the lowest that the DFT code found in a search among other orbitals, spin states and valences, in the ground state's cell and magnetic order.", "It lies 12 meV per atom below the state that HSE06 reaches without a search, which has no gap.", "Its electrons have less symmetry than the structure, which wasn't relaxed in that state.", "A distortion would probably widen the gap.", "The search can miss a lower state, and doesn't try orders of the charges or orbitals that need a larger cell.", "The gap is from a k-mesh of 54 points, and changes by under 1% on one of 128.", "HSE06 can hold up moments and open a false gap in a compound of a 4d or 5d metal that is really a metal, as many ruthenates and molybdates are.", "The structure was relaxed as a metal's, since r²SCAN leaves it no gap.", "The remaining notes are on the crystal's structure and ground state.", "Spin–orbit coupling takes the ground state's density of states at the Fermi level from 0.56 to 0.30 per eV per atom. So large a change may come from a sharp peak, and is then unreliable.", "By the formula's charges, its Pt has four 5d electrons, and in an octahedron spin–orbit coupling usually leaves such an ion with no moment (J = 0). So the real crystal may well have no moments on Pt, and no order of them. In our tests K₂OsBr₆ and Ba₂YIrO₆ kept their moments even with the coupling, though both are really non-magnetic (Warzanowski et al., doi:10.1103/PhysRevB.108.125120, 2023; and Hammerath et al., arXiv:1707.06027, 2017).", "Spin–orbit coupling takes the ground state's largest spin moment from 0.63 to 0.43 μB."]}, "run_times": {"this_property": ["HSE06 single point (20 atoms, 54 k-points, spin-polarised): 2.0 min on 16 vCPUs (Intel Xeon).", "HSE06 search for a lower state of the electrons (20 atoms, 54 k-points, spin-polarised): 63 min on 16 vCPUs (Intel Xeon).", "HSE06 single point with a search for the band edges (20 atoms, 54 k-points, spin-polarised): 2.3 min on 16 vCPUs (Intel Xeon).", "HSE06 single point with a search for the band edges, on a denser k-mesh (20 atoms, 128 k-points, spin-polarised): 5.7 min on 16 vCPUs (Intel Xeon).", "Together these used 19 vCPU-hours."]}}